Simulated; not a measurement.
{"formula": "Mn2Ru(CN)6", "space_group": "P-31m", "property": "altermagnetism and spin splitting", "method": {"name": "r²SCAN", "program": "dft", "known_error": "Its classing of a given order agreed with a second analysis for all 137 antiferromagnets in our tests, so it is as sure as the calculated order and structure."}, "notes": ["The remaining notes are on the crystal's structure and ground state.", "r²SCAN can choose the wrong magnetic order, or give one to a crystal that really has none."], "caution": "The crystal's structure or ground state is in some doubt; see the notes after the results.", "structure": {"cell": {"a": 6.022, "c": 6.742}, "sites": [["Mn", "2c", "1/3", "2/3", 0], ["Ru", "1b", 0, 0, 0.5], ["C", "6k", 0.2577, 0, 0.3133], ["N", "6k", 0.3885, 0, 0.1842]], "relaxed_in": "r²SCAN", "starting_structure": "a calculated one from the Open Quantum Materials Database"}, "values": {"is_altermagnet": false, "largest_spin_moment_within_a_sphere_μB": 4.23}, "ground_state": {"method": "r²SCAN", "program": "dft", "energy_above_hull_meV_per_atom": 149, "magnetic_order": "antiferromagnetic"}, "notes_on_the_results": {"notes": ["In the calculated order, spins are opposed in all of the Mn–Mn pairs at 3.48 Å. The real crystal's pattern can be another.", "It isn't an altermagnet, since a translation takes one spin's atoms to the other's, which makes the two spins' bands the same at every k-point. None of the orders that were searched is one.", "The remaining notes are on the crystal's structure and ground state.", "Without a U, the gap in r²SCAN of a compound with moments on an open d shell can be several times too narrow."]}}